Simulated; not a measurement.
{"title": "On InF₃(01-12), one In atom takes 3 HCOO in exchange for the surface's halide", "sort": "ligand exchange", "process": "A model of a step in thermal atomic layer etching. Materials and reagents are varied systematically, so this pair needn't be a known or workable etch.", "surface": "InF₃(01-12). The reacting atom is one of the top In atoms, chosen for its low coordination. It starts with 6 F as neighbours, of which no F is terminal.", "notation": "Each energy is that of its equation's right side less the left, so it's negative where energy is released. What isn't in square brackets is a gas.", "series": [{"series": "On fluorides and fluorinated surfaces, a metal atom takes 3 HCOO in exchange for the surface's halide", "what_changes": "the surface", "here": "InF₃(01-12)"}, {"series": "On InF₃(01-12), one In atom takes 3 of an anionic ligand in exchange for the surface's halide", "what_changes": "the ligand", "here": "HCOO"}, {"series": "On InF₃(01-12), one In atom takes one HCOO after another", "what_changes": "their number", "here": 3}, {"series": "On fluorides and fluorinated surfaces, a metal atom takes as many HCOO as its valence", "what_changes": "the surface", "here": "InF₃(01-12)"}], "method": {"slab": "The slab was cut from the crystal, at r²SCAN+rVV10's lattice, as a stoichiometric and nonpolar one whose ending the learned potential PET-MAD chose. Both its sides were relaxed in r²SCAN+rVV10 before its lowest atoms were held. As it relaxed, the face rebuilt itself, so that its top octahedra share edges in pairs, and none has a terminal F. For this record DFT relaxed all but the 24 held atoms of the slab's 96 (In₂₄F₇₂), in a periodic cell of 11.46 by 11.74 Å at 61° (1.17 nm²) that is 30 Å high.", "dft": "Plane-wave PAW DFT in our DFT code, with a cutoff of 570 eV (around which the plane waves fade out), the Γ point alone, Gaussian smearing of 0.02 eV and a dipole correction. Each gas is one molecule in a box, at the same cutoff. Structures were converged on r²SCAN+rVV10's own forces, to 0.03 eV/Å unless a doubt says otherwise, by our optimiser, in which a learned potential only chooses the next point. Each energy is then a single point with a search for lower electronic states, magnetic ones included. The values in HSE06-D3(BJ), rev-vdW-DF2, RPBE and ωB97M-V are such single points on r²SCAN+rVV10's structures, and not those methods' own minima or saddles. RPBE has no dispersion term, so can put a state that dispersion binds, as it does a large adsorbed molecule, far too high.", "search": "Each changed surface was searched with the potential PET-MAD-S 1.6, learned from r²SCAN without spin, with D3(BJ) added, in 432 to 576 relaxations from random starts, short hot dynamics, ligands placed anew and hops of anions. Only forms in which every ligand is whole and bonded to the reacting atom, and no other metal atom has moved by over 1.6 Å, were counted. Those counts include a deeper search, from new starts and with more moves of anions, for the surface with 2 HCOO on its In atom and 2 F fewer, the surface with 3 HCOO on its In atom and 3 F fewer and the surface without its In atom and 3 F. The vacancy was also searched without the limit on moves, which found nothing over 0.1 eV below the given form. More starts were then made from these states' forms and their relatives' (with other ligands, or more or fewer, on this slab or a like one), and most were first relaxed and ranked with a second learned potential. Such a start led DFT to the given form of [the surface without its In atom and 3 F]. This record's counts and times leave out that ranking, and the starts that weren't kept. Molecules' shapes and spins were searched with the learned potential OrbMol-v2. DFT relaxed the lowest one or few of each, and its own lowest is given. A lower form may exist.", "crystal": "The bulk crystal is InF₃ in the space group R-3c, relaxed in r²SCAN+rVV10, with a 5×5×5 mesh of k-points."}, "known_errors": ["This sort missed our check against the temperatures at which chlorosilanes and TiCl₄ begin to etch fluoride powders, which tests only an order. Over 17 cases, the energy of an atom's whole removal from one flat face in r²SCAN+rVV10 put 28 of 38 like pairs (74%) in the measured order, where the mark was 75% and chance gives 50%. Those cases rest on seven slabs, and no other ligand or sort of surface was tested.", "A search with twice the effort and another seed led DFT to a form of one of the changed surfaces over 0.1 eV lower in 11 of 46 repeated cases (by up to 1.33 eV). Those repeats were made without any deeper search. On halides, slabs with 1.5 to 2.1 times the atoms changed 12 cases' energies by 0.076 eV on average (2.1% of their mean size), and by at most 0.22. VASP, on the same structures and where it found the same total moments, changed 26 cases' energies by 0.035 eV on average (1.3% of their mean size), and by at most 0.18. A finer k-mesh changed 24 cases' energies by 0.007 eV on average (0.2% of their mean size), and by at most 0.08.", "With two or more ligands on the atom, one search alone can miss a far lower form. ", "Molecules and crystals passed our check of the changes between like cases, against measured or tabulated enthalpies, which include the vibrations that these energies lack. r²SCAN+rVV10's mean errors, with their shares of the enthalpies' mean size, were 0.17 eV (5%) for 19 sublimations of halides, 0.10 eV (9%) for 13 gaseous dimers and adducts, 0.31 eV (33%) for 9 gas reactions that each exchange two to four F for Cl (half of it from InF₃ alone) and 0.33 eV (35%) for 4 reactions that form gaseous acetylacetonates. In the first two groups its values mostly lie above the enthalpies. On r²SCAN+rVV10's structures the four shares were 4, 8, 50 and 52% in HSE06-D3(BJ); 11, 10, 39 and 46% in rev-vdW-DF2; 43, 42, 41 and 53% in RPBE; 4, 5, 35 and 24% in ωB97M-V.", "Energies are electronic ones, extrapolated to no smearing, with no zero-point, thermal or entropy terms and no spin–orbit coupling. They hold for this slab and coverage, and the slab's size wasn't varied for this case.", "These are differences between minima. No barrier was calculated, nor any decomposition of the ligands, and each gas is the one written molecule, though some would condense or form larger ones."], "values": [{"quantity": "energy to take up the last ligand from its acid", "definition": "[the surface with 2 HCOO on its In atom and 2 F fewer] + HCOOH → [the surface with 3 HCOO on its In atom and 3 F fewer] + HF", "eV": {"r²SCAN+rVV10": 0.1, "HSE06-D3(BJ)": 0.11, "rev-vdW-DF2": 0.13, "RPBE": 0.58, "ωB97M-V": 0.1}, "agreement": "The 4 methods with dispersion agree on the sign, and span 0.03 eV. RPBE, without dispersion, has the same sign as r²SCAN+rVV10."}, {"quantity": "energy for the atom to leave with its ligands", "definition": "[the surface with 3 HCOO on its In atom and 3 F fewer] → [the surface without its In atom and 3 F] + In(HCOO)₃", "eV": {"r²SCAN+rVV10": 4.04, "HSE06-D3(BJ)": 3.66, "rev-vdW-DF2": 3.13, "RPBE": 0.95, "ωB97M-V": 3.95}, "agreement": "The 4 methods with dispersion agree on the sign, and span 0.91 eV, or 23% of r²SCAN+rVV10's value. RPBE, without dispersion, has the same sign as r²SCAN+rVV10."}, {"quantity": "energy for the atom to leave as its plain halide", "definition": "[the starting surface] → [the surface without its In atom and 3 F] + InF₃", "eV": {"r²SCAN+rVV10": 4.86, "HSE06-D3(BJ)": 4.41, "rev-vdW-DF2": 3.85, "RPBE": 2.49, "ωB97M-V": 4.68}, "agreement": "The 4 methods with dispersion agree on the sign, and span 1.01 eV, or 21% of r²SCAN+rVV10's value. RPBE, without dispersion, has the same sign as r²SCAN+rVV10."}, {"quantity": "energy of the whole removal from this site", "definition": "[the starting surface] + 3 HCOOH → [the surface without its In atom and 3 F] + In(HCOO)₃ + 3 HF", "eV": {"r²SCAN+rVV10": 3.33, "HSE06-D3(BJ)": 3.02, "rev-vdW-DF2": 2.56, "RPBE": 1.63, "ωB97M-V": 3.24}, "agreement": "The 4 methods with dispersion agree on the sign, and span 0.77 eV, or 23% of r²SCAN+rVV10's value. RPBE, without dispersion, has the same sign as r²SCAN+rVV10."}, {"quantity": "energy of the whole removal from the bulk crystal", "definition": "[one In atom's share of the bulk crystal] + 3 HCOOH → In(HCOO)₃ + 3 HF", "eV": {"r²SCAN+rVV10": 2.14, "HSE06-D3(BJ)": 1.94, "rev-vdW-DF2": 1.65, "RPBE": 1.09, "ωB97M-V": 2.08}, "agreement": "The 4 methods with dispersion agree on the sign, and span 0.49 eV, or 23% of r²SCAN+rVV10's value. RPBE, without dispersion, has the same sign as r²SCAN+rVV10."}], "notes": ["In the search for the surface with 2 HCOO on its In atom and 2 F fewer, the learned potential met a form 0.57 eV below its own lowest, in which a ligand was no longer bonded to the reacting atom, and which DFT didn't calculate. That form was passed over, so the state may be metastable.", "In the search for the surface with 3 HCOO on its In atom and 3 F fewer, the learned potential met a form 0.71 eV below its own lowest, in which a ligand was no longer bonded to the reacting atom, and which DFT didn't calculate. That form was passed over, so the state may be metastable."], "states": {"about": "All of these are r²SCAN+rVV10's, unless a key names another method. An atom's number is its place in the cell, and a bonded neighbour is any atom within about 1.3 times the sum of the covalent radii. A slab's gap and edges are those of the whole thin slab at its k-points, surface states and underside included, so they aren't the material's own. Where a molecule has no bound empty level, its LUMO is a state of its box. The dipole is the whole cell's, and is positive where its positive end is on top. Numbers differ from state to state. Positions are those of the reacting atom, its ligands and their bonded neighbours, or of the atoms around a vacancy, with the vacuum along +z.", "each": [{"state": "the starting surface", "formula": "In₂₄F₇₂", "bonded_neighbours_Å": {"In22": "F41 2.08, F42 2.08, F74 2.09, F86 2.09, F88 2.10, F91 2.13"}, "bonds_that_tie_it_to_the_surface_Å": {"In22": [2.08, 2.08, 2.09, 2.09, 2.1, 2.13]}, "bader_charges_e": {"In22": 2.23}, "gap_eV": {"r²SCAN+rVV10": 4.75, "HSE06-D3(BJ)": 6.19}, "band_edges_from_the_vacuum_eV": {"r²SCAN+rVV10": {"highest_filled": -9.62, "lowest_empty": -4.87}, "HSE06-D3(BJ)": {"highest_filled": -10.73, "lowest_empty": -4.55}}, "dipole_e_Å": -0.01, "positions_Å": "In22 2.01 -0.08 14.93; F41 0.46 1.10 15.64; F42 1.37 0.62 13.08; F74 3.32 1.38 15.64; F86 3.42 -1.03 13.72; F88 0.45 -1.48 14.90; F91 3.22 -1.28 16.20"}, {"state": "the surface with 2 HCOO on its In atom and 2 F fewer", "formula": "In₂₄C₂H₂O₄F₇₀", "other_starts_relaxed_by_dft_lie_higher_by_eV": [0.22, 0.52, 0.53], "bonded_neighbours_Å": {"In22": "F87 2.06, F42 2.06, F74 2.07, F41 2.09, O95 2.15, O99 2.16"}, "bonds_that_tie_it_to_the_surface_Å": {"In22": [2.06, 2.06, 2.07, 2.09]}, "ligands'_bonds_to_metal_atoms_Å": ["HCOO: O95–In22 2.15, O97–In24 2.13", "HCOO: O99–In20 2.37, O99–In22 2.16, O101–In20 2.25"], "rise_from_its_starting_place_Å": 0.02, "bader_charges_e": {"In22": 2.2, "O95": -1.25, "O97": -1.24, "O99": -1.25, "O101": -1.19, "sum over the ligands": -1.31}, "gap_eV": {"r²SCAN+rVV10": 3.99, "HSE06-D3(BJ)": 5.17}, "dipole_e_Å": 0.29}, {"state": "the surface with 3 HCOO on its In atom and 3 F fewer", "formula": "In₂₄C₃H₃O₆F₆₉", "other_starts_relaxed_by_dft_lie_higher_by_eV": [0.03, 0.17, 0.23], "bonded_neighbours_Å": {"In22": "F86 2.06, F73 2.07, F41 2.07, O98 2.13, O94 2.16, O102 2.21"}, "bonds_that_tie_it_to_the_surface_Å": {"In22": [2.06, 2.07, 2.07]}, "ligands'_bonds_to_metal_atoms_Å": ["HCOO: O94–In22 2.16, O96–In24 2.14", "HCOO: O98–In20 2.34, O98–In22 2.13, O100–In20 2.23", "HCOO: O102–In21 2.31, O102–In22 2.21, O104–In21 2.20"], "rise_from_its_starting_place_Å": 0.09, "bader_charges_e": {"In22": 2.18, "O94": -1.26, "O96": -1.24, "O98": -1.26, "O100": -1.2, "O102": -1.26, "O104": -1.18, "sum over the ligands": -1.94}, "gap_eV": {"r²SCAN+rVV10": 3.81, "HSE06-D3(BJ)": 5.01}, "band_edges_from_the_vacuum_eV": {"r²SCAN+rVV10": {"highest_filled": -8.19, "lowest_empty": -4.38}, "HSE06-D3(BJ)": {"highest_filled": -9.06, "lowest_empty": -4.05}}, "dipole_e_Å": 0.24, "positions_Å": "In20 5.06 2.69 14.98; In21 -1.19 2.68 14.79; In22 1.87 -0.06 15.02; In24 4.55 -2.70 14.96; F41 1.41 0.63 13.13; F73 3.49 -1.06 14.21; F86 0.37 -1.45 14.70; O94 2.30 -0.88 16.97; C95 3.34 -1.37 17.48; O96 4.35 -1.85 16.91; H97 3.37 -1.38 18.58; O98 3.12 1.55 15.62; C99 3.29 2.00 16.82; O100 4.28 2.69 17.07; H101 2.59 1.73 17.61; O102 0.17 1.12 15.80; C103 -0.11 1.69 16.93; O104 -0.88 2.65 16.96; H105 0.33 1.28 17.85"}, {"state": "HCOOH", "formula": "CH₂O₂", "bonded_neighbours_Å": {"H1": "O2 0.97"}, "bader_charges_e": {"H1": 0.59, "O4": -1.21}}, {"state": "HF", "formula": "HF", "bonded_neighbours_Å": {"H1": "F2 0.92"}, "bader_charges_e": {"H1": 0.72, "F2": -0.72}}, {"state": "the surface without its In atom and 3 F", "formula": "In₂₃F₆₉", "other_starts_relaxed_by_dft_lie_higher_by_eV": [0.22, 0.49, 0.71, 0.75], "bonded_neighbours_Å": {"F41": "In21 2.05, In8 2.10", "In21": "F40 1.93, F34 2.05, F41 2.05, F81 2.09, F69 2.09", "F40": "In21 1.93", "F84": "In9 2.07, In23 2.17", "F72": "In20 2.10, In17 2.14", "In23": "F59 2.07, F75 2.09, F68 2.10, F87 2.10, F74 2.15, F84 2.17", "F87": "In23 2.10, In9 2.14", "In9": "F84 2.07, F77 2.09, F82 2.10, F88 2.10, F43 2.10, F87 2.14"}, "gap_eV": {"r²SCAN+rVV10": 3.93, "HSE06-D3(BJ)": 5.39}, "dipole_e_Å": -0.36, "positions_Å": "In9 -5.19 -0.58 14.92; In21 -0.12 1.24 14.42; In23 -7.16 -3.26 14.96; F40 -0.06 1.31 16.34; F41 1.30 0.51 13.12; F72 3.00 3.24 15.85; F84 -6.94 -1.30 14.07; F87 -6.02 -2.05 16.24"}, {"state": "In(HCOO)₃", "formula": "InC₃H₃O₆", "bonded_neighbours_Å": {"In1": "O4 2.21, O2 2.21, O8 2.21, O12 2.21, O10 2.21, O6 2.21, C3 2.53, C11 2.53, C7 2.53"}, "bader_charges_e": {"In1": 1.95, "O2": -1.22, "O4": -1.22, "O6": -1.22, "O8": -1.22, "O10": -1.22, "O12": -1.22}, "homo_lumo_gap_eV": {"r²SCAN+rVV10": 5.96, "HSE06-D3(BJ)": 7.16}, "positions_Å": "In1 8.25 9.40 7.89; O2 9.81 9.83 9.40; C3 10.66 9.26 8.66; O4 10.34 8.76 7.55; H5 11.70 9.20 8.99; O6 7.29 7.62 8.77; C7 6.89 7.29 7.61; O8 7.15 7.99 6.60; H9 6.30 6.37 7.49; O10 6.76 10.96 8.36; C11 7.21 11.65 7.40; O12 8.16 11.25 6.68; H13 6.75 12.63 7.19"}, {"state": "InF₃", "formula": "InF₃", "bonded_neighbours_Å": {"In1": "F4 1.92, F3 1.92, F2 1.92"}, "bader_charges_e": {"In1": 2.05, "F4": -0.68}}]}, "run_times": ["r²SCAN+rVV10 relaxation in our DFT code, with the learned potential PET-MAD choosing the steps, 19 runs (92 to 105 atoms): 27 to 102 s each on 16 vCPUs (AMD EPYC, AMD EPYC 9755, Intel Xeon).", "r²SCAN+rVV10 single point in our DFT code, with a search for lower electronic states, 19 runs (92 to 105 atoms): 34 to 131 s each on 16 vCPUs (AMD EPYC, AMD EPYC 9755, Intel Xeon).", "search for low forms with the learned potential PET-MAD and D3(BJ), 9 runs (92 to 105 atoms): 712 to 2,732 s each on 16 vCPUs (AMD EPYC, Intel Xeon).", "search for low forms with the learned potential PET-MAD and D3(BJ) (96 atoms): 1,426 s on 32 vCPUs (AMD EPYC).", "rev-vdW-DF2 single point in our DFT code, with a search for lower electronic states, 5 runs (92 to 105 atoms): 29 to 76 s each on 16 vCPUs (AMD EPYC, AMD EPYC 9755, Intel Xeon).", "RPBE single point in our DFT code, with a search for lower electronic states, 5 runs (92 to 105 atoms): 19 to 60 s each on 16 vCPUs (AMD EPYC, AMD EPYC 9755, Intel Xeon).", "HSE06-D3(BJ) single point in our DFT code, with a search for lower electronic states, 2 runs (92 to 96 atoms): 15 s each on one H200.", "ωB97M-V single point in our DFT code, with a search for lower electronic states, 2 runs (92 to 96 atoms): 20 to 52 s each on one H200.", "HSE06-D3(BJ) single point in our DFT code, with a search for lower electronic states, 2 runs (102 to 105 atoms): 387 s each on 16 vCPUs (Intel Xeon).", "ωB97M-V single point in our DFT code, with a search for lower electronic states, 2 runs (102 to 105 atoms): 660 to 1,324 s each on 16 vCPUs (AMD EPYC, Intel Xeon).", "search for a molecule's low forms with the learned potential OrbMol-v2, 4 runs (2 to 13 atoms): 11 to 29 s each on 8 vCPUs (AMD EPYC).", "r²SCAN+rVV10 relaxation of a molecule in our DFT code, with the learned potential OrbMol-v2 choosing the steps, 4 runs (2 to 13 atoms): 12 to 45 s each on 16 vCPUs (AMD EPYC).", "r²SCAN+rVV10 single point of a molecule in our DFT code, with a search for lower electronic states, 3 runs (2 to 5 atoms): 32 to 40 s each on 8 vCPUs (AMD EPYC).", "rev-vdW-DF2 single point of a molecule in our DFT code, with a search for lower electronic states, 3 runs (2 to 5 atoms): 18 to 21 s each on 8 vCPUs (AMD EPYC).", "RPBE single point of a molecule in our DFT code, with a search for lower electronic states, 3 runs (2 to 5 atoms): 9 to 13 s each on 8 vCPUs (AMD EPYC).", "HSE06-D3(BJ) single point of a molecule in our DFT code, with a search for lower electronic states, 3 runs (2 to 5 atoms): 19 to 28 s each on 8 vCPUs (AMD EPYC).", "ωB97M-V single point of a molecule in our DFT code, with a search for lower electronic states, 3 runs (2 to 5 atoms): 58 to 72 s each on 8 vCPUs (AMD EPYC).", "HSE06-D3(BJ) single point in our DFT code, with a search for lower electronic states (92 atoms): 12 s on one H100.", "ωB97M-V single point in our DFT code, with a search for lower electronic states (92 atoms): 25 s on one H100.", "r²SCAN+rVV10 single point of a molecule in our DFT code, with a search for lower electronic states (13 atoms): 55 s on 16 vCPUs (AMD EPYC).", "rev-vdW-DF2 single point of a molecule in our DFT code, with a search for lower electronic states (13 atoms): 36 s on 16 vCPUs (AMD EPYC).", "RPBE single point of a molecule in our DFT code, with a search for lower electronic states (13 atoms): 19 s on 16 vCPUs (AMD EPYC).", "HSE06-D3(BJ) single point of a molecule in our DFT code, with a search for lower electronic states (13 atoms): 17 s on one H200.", "ωB97M-V single point of a molecule in our DFT code, with a search for lower electronic states (13 atoms): 22 s on one H100.", "r²SCAN+rVV10 single point of the bulk crystal in our DFT code, with a search for lower electronic states (8 atoms): 4 s on 16 vCPUs (AMD EPYC).", "rev-vdW-DF2 single point of the bulk crystal in our DFT code, with a search for lower electronic states (8 atoms): 5 s on 16 vCPUs (AMD EPYC).", "RPBE single point of the bulk crystal in our DFT code, with a search for lower electronic states (8 atoms): 4 s on 16 vCPUs (AMD EPYC).", "HSE06-D3(BJ) single point of the bulk crystal in our DFT code, with a search for lower electronic states (8 atoms): 83 s on 16 vCPUs (AMD EPYC).", "ωB97M-V single point of the bulk crystal in our DFT code, with a search for lower electronic states (8 atoms): 22 s on one H200."]}